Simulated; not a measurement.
{"formula": "Sc2IrGe3", "space_group": "Cm", "property": "Bader charges", "method": {"name": "r²SCAN, with Bader's analysis of the density", "program": "our DFT code", "known_error": "In our tests on over 100 crystals, our DFT code's and VASP's mean charges of an element differed by 0.01 e in the median, and by about 0.3 e at most, in perchlorates, where our DFT code's match a calculation with all the electrons."}, "notes": ["Sites are numbered by element in the order of the structure's list, and are given only where an element's atoms differ by 0.05 e or more.", "A Bader charge is not an oxidation state: in a salt it's usually smaller, and in an alloy it also counts how the atoms share the space.", "Our own script averages the atoms' charges, and gives any maximum of the density on a bond between two like atoms of a non-metal or metalloid to those atoms.", "Electrons between the atoms, as in an electride, count as an atom's unless the density has a maximum there.", "The values leave out spin–orbit coupling."], "values": {"mean_charges_e": {"Sc": 1.55, "Ir": -1.66, "Ge": -0.48}, "charges_of_unlike_sites_e": {"Ge1": -0.6, "Ge2": -0.63, "Ge3": -0.21}, "mean_basin_volumes_Å3": {"Sc": 11.5, "Ir": 24.5, "Ge": 19.6}}, "structure": {"cell": {"a": 9.837, "b": 4.254, "c": 6.552, "beta": 129.26}, "sites": [["Sc", "2a", 0, 0, 0], ["Sc", "2a", 0.1154, 0, 0.6127], ["Ir", "2a", 0.3793, 0, 0.5763], ["Ge", "2a", 0.3907, 0, 0.2047], ["Ge", "2a", 0.6868, 0, 0.9516], ["Ge", "2a", 0.7273, 0, 0.4026]], "relaxed_in": "r²SCAN", "starting_structure": "a calculated one from the Alexandria database"}, "ground_state": {"method": "r²SCAN", "program": "our DFT code", "energy_above_hull_meV_per_atom": 105, "magnetic_order": "none"}, "run_times": {"this_property": ["Our DFT code, r²SCAN single point with Bader charges (6 atoms, 864 k-points): 69 s on 4 vCPUs (Intel Xeon)."]}}